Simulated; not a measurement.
{"formula": "Ag2HgGeTeS3", "space_group": "Cm", "property": "band gap", "method": {"name": "HSE06, without phonons or spin–orbit coupling, but for the values that name the coupling", "program": "dft", "known_error": "In our tests on 80 compounds of Cu or Ag, HSE06 missed the measured gap by 0.35 eV on average, and was usually too narrow."}, "notes": ["HSE06's band edges were sought on its k-mesh, at points where the ground state's bands lie at or near their edges, and where its own levels pointed to a narrower gap. So a place that symmetry doesn't fix is usually taken from those bands, and is only rough.", "The change that spin–orbit coupling makes to the gap is from HSE06 made self-consistent with it.", "Coordinates of k are in the reciprocal axes of the conventional cell.", "The remaining notes are on the crystal's structure and ground state.", "The ground state's two gaps alone don't show whether spin–orbit coupling has inverted the bands."], "structure": {"cell": {"a": 8.299, "b": 7.958, "c": 7.138, "beta": 124.11}, "sites": [["Ag", "4b", 0, 0.1998, 0], ["Hg", "2a", 0.4426, 0, 0.4773], ["Ge", "2a", 0.9406, 0, 0.4613], ["Te", "2a", 0.314, 0, 0.7558], ["S", "2a", 0.8217, 0, 0.6727], ["S", "4b", 0.3537, 0.2756, 0.2333]], "relaxed_in": "r²SCAN+rVV10", "starting_structure": "a calculated one from the Open Quantum Materials Database"}, "values": {"band_gap_eV": 0.8, "gap_type": "indirect", "valence_top_at": "near k = (0.67, 0, −0.17)", "conduction_bottom_at": "Γ", "least_direct_gap_eV": 0.88, "least_direct_gap_at": "Γ", "band_gap_with_spin_orbit_eV": 0.8, "least_direct_gap_with_spin_orbit_eV": 0.86}, "ground_state": {"method": "r²SCAN+rVV10", "program": "dft", "energy_above_hull_meV_per_atom": 37, "band_gap_eV": 0.23, "band_gap_with_spin_orbit_eV": 0.23, "magnetic_order": "none"}, "run_times": {"this_property": ["HSE06 single point with band energies, 6 runs (8 atoms): from 54 s (45 k-points, bands at 5 k-points) to 98 s (45 k-points, bands at 4 k-points) on 16 vCPUs, summing to 7.5 min.", "HSE06 single point, 3 runs (8 atoms): from 35 s (45 k-points) to 48 s (75 k-points) on 16 vCPUs (AMD EPYC), summing to 2.0 min.", "HSE06+SOC single point with band energies, 2 runs (8 atoms, 60 k-points): 10 min (bands at 1 k-point) and 27 min (bands at 5 k-points) on 16 vCPUs (AMD EPYC).", "Together these used 12 vCPU-hours."]}}